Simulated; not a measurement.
{"material": "amorphous SiO₂/largely crystalline HfO₂ with an oxide layer of 75% P and 25% Li", "family": "dipole layers between amorphous silica and largely crystalline hafnia", "design": {"dopant": "Li", "codopant": "P", "share": 75}, "added_cations_1e14_per_cm2": {"Li": 1.81, "P": 5.44}, "method": "Learned potentials made this structure. NEP89 quenched the two films, and PET-MAD relaxed them, and then, with every mass set to 25 u, melted the middle of the stack at 5000 K, held it at 3200 K for 4.5 ps, cooled it to 1400 K in 9 ps and then to 100 K, and relaxed it. r²SCAN at 500 eV (PAW, Γ point, dipole correction) then relaxed it for up to 12 steps, towards 0.12 eV/Å. Atoms tagged 0 stayed where the potentials put them, and those tagged 2 moved as one body. The undoped stacks' and crystalline oxides' values were calculated beforehand in the DFT code, with the same PAW files. A threshold shift is the vacuum step of a blank, which is the same stack with a layer of HfO₂, less this stack's. In trials with P alone, no chain of bonds joined the silica to the hafnia in 3 of 16 cells. The shift of such a cell is that of two separate faces with the oxide between them, and not of a bonded gate stack.", "check_against_measurements": "This method missed its check: for six elements, differences between mean shifts were 0.32 V off, where 0.25 was allowed and predicting no change gives 0.44. That supports a large change's direction, and not its size. The other quantities are unchecked. No measured shift was compared for Li. No measured shift was compared for P.", "limits": "There is no silicon channel, gate metal or fixed charge, and the layer was put at the interface by hand. The potentials have no explicit long-range electrostatics. PET-MAD's energies favour large dipoles more than r²SCAN's do, so it probably exaggerates differences between layers. The slab's free faces can set its gap. The melt's height is fixed by an assumed volume for each oxide, which the added thickness mostly repeats.", "note": "This is one small glass. Its step scatters from glass to glass by 0.6 to 1.2 V, depending on the layer, so only the mean of many is a prediction. A state's shares are as the DFT code divides it among the atoms, and another division would give other shares.", "zero_of_the_shifts": "The blank only adds HfO₂ to HfO₂, which should shift nothing, yet its vacuum step lies 0.26 ± 0.05 V from that of the stack with no layer, for an unknown cause. So the zero of these shifts is unsure by about that much, and those from the blank were mostly more negative than the measured ones.", "threshold_shift_of_all_cells_V": {"mean": -0.681, "standard_error": 0.123, "cells": 127, "mean_from_the_stack_with_no_layer": -0.417}, "r2SCAN": {"vacuum_step_hafnia_less_silica_eV": -1.237, "slab_gap_eV": 4.18, "highest_filled_state_shares": {"O": 0.94, "Si": 0.0, "Hf": 0.05, "P": 0.0, "Li": 0.0}, "lowest_empty_state_shares": {"O": 0.38, "Si": 0.0, "Hf": 0.61, "P": 0.0, "Li": 0.0}, "threshold_shift_V": -0.263, "largest_force_left_eV_per_angstrom": 0.227, "dopants": {"Li": {"effective_coordination_number": 3.12, "oxygen_bond_angstrom": 1.936, "share_of_its_oxygens_on_Si": 0.29, "share_of_its_oxygens_on_Hf": 0.14}, "P": {"effective_coordination_number": 3.9, "oxygen_bond_angstrom": 1.535, "share_of_its_oxygens_on_Si": 0.09, "share_of_its_oxygens_on_Hf": 0.64}}, "Si_O_Si_bridges": 46, "oxygens_on_one_Si": 4, "O_O_bonds": 0}, "structure_from_the_learned_potentials": {"cell_angstrom": [10.5, 10.5, 30.0], "elements": "O Si O O O O Si O O O Si O O O Si O O Si O Si O Si O O O Si O Si Si O Si Si O O O O Si O O O O O Si O O O O O Si Si Si Si O O O O O O O O Si O O Si Si Si O O Si O Si O O Hf O Hf Hf Hf Hf O Hf O Hf Hf O O Hf O Hf O Hf O Hf O O Hf O O O Hf O Hf O O O O O O O O O O Hf O O O O O O O O O O O Hf Hf Hf O Hf O O Hf O O O O Hf O Hf O Hf O O O O P P O O O O O P O O O O Li P O Li O P P O O O O", "tags": "010100001001101001000101011101000010001111011110110101011011111010010011112211221221121212112222111112212221122121222111122212211112121112222121111111111111111111111111", "positions_angstrom": [[2.121, 7.28, 5.371], [6.15, 8.973, 10.014], [10.264, 1.556, 8.106], [2.33, 5.909, 15.196], [2.691, 8.242, 7.86], [8.355, 8.876, 6.926], [4.831, 10.38, 6.255], [0.05, 10.174, 6.145], [9.198, 5.496, 13.944], [6.27, 8.581, 8.494], [0.687, 0.964, 6.882], [2.162, 8.652, 12.337], [1.456, 2.806, 10.044], [10.127, 7.461, 5.742], [1.781, 7.25, 11.593], [0.096, 8.623, 8.158], [5.405, 4.219, 6.521], [5.763, 4.873, 10.18], [1.073, 3.748, 7.711], [0.381, 2.865, 8.865], [3.674, 9.359, 5.676], [9.802, 1.348, 12.06], [3.021, 3.514, 5.848], [6.815, 9.828, 12.813], [0.8, 4.905, 5.387], [4.577, 2.978, 12.179], [5.737, 1.856, 12.336], [3.439, 9.127, 13.23], [0.868, 6.426, 5.955], [4.743, 3.758, 10.774], [1.425, 3.586, 6.136], [3.498, 0.993, 8.477], [4.831, 1.484, 5.781], [4.603, 10.494, 7.847], [7.589, 8.584, 10.652], [6.742, 6.724, 6.764], [9.913, 8.779, 6.696], [4.023, 2.496, 8.079], [3.129, 0.834, 10.046], [0.902, 6.416, 17.248], [8.796, 7.788, 12.703], [8.961, 2.439, 11.149], [6.857, 8.356, 7.008], [4.874, 8.201, 10.67], [3.151, 6.342, 11.605], [9.679, 3.885, 9.252], [7.185, 4.143, 10.024], [1.055, 6.288, 7.574], [4.618, 7.045, 11.778], [8.711, 3.94, 10.518], [1.317, 7.613, 8.464], [9.486, 6.297, 12.607], [0.813, 2.128, 5.733], [0.588, 6.522, 12.372], [2.126, 0.716, 7.625], [4.221, 10.328, 12.511], [3.051, 2.431, 12.143], [6.137, 9.443, 6.012], [9.162, 10.365, 11.98], [1.376, 7.433, 10.049], [5.7, 0.263, 12.049], [0.859, 1.009, 11.672], [4.595, 3.928, 13.53], [5.452, 5.758, 7.134], [8.132, 9.129, 12.081], [3.242, 7.932, 6.343], [4.287, 6.706, 6.528], [5.916, 0.033, 10.445], [4.372, 2.923, 6.536], [5.309, 5.519, 8.741], [2.142, 1.717, 11.012], [9.016, 5.253, 11.423], [4.494, 9.409, 20.953], [7.616, 0.614, 19.202], [2.598, 3.323, 22.608], [4.348, 4.737, 23.094], [4.791, 2.084, 17.57], [9.73, 3.333, 20.427], [4.348, 9.985, 23.107], [6.102, 5.849, 22.813], [4.29, 5.479, 19.212], [9.597, 3.32, 22.612], [0.848, 4.735, 23.094], [7.613, 5.59, 19.106], [3.799, 8.56, 16.635], [2.598, 0.597, 22.811], [9.541, 8.691, 20.477], [4.347, 8.611, 24.579], [8.976, 3.592, 14.45], [7.844, 3.362, 24.566], [2.688, 8.775, 20.458], [2.309, 2.782, 15.012], [9.599, 2.069, 24.196], [2.597, 8.571, 22.624], [4.344, 3.365, 24.564], [0.849, 9.983, 23.107], [3.851, 0.6, 16.639], [7.831, 9.817, 20.967], [5.616, 1.305, 19.245], [0.849, 0.492, 18.378], [10.026, 4.946, 18.952], [7.85, 4.735, 23.097], [0.848, 6.169, 24.624], [5.884, 6.715, 19.237], [4.349, 0.926, 24.624], [6.095, 3.325, 22.61], [6.096, 8.573, 22.624], [2.448, 10.215, 19.122], [7.744, 2.017, 20.656], [0.849, 0.925, 24.626], [0.851, 3.364, 24.564], [5.484, 5.646, 15.121], [2.598, 7.316, 24.203], [4.209, 4.48, 20.976], [7.854, 6.169, 24.627], [9.598, 0.592, 22.816], [6.1, 0.598, 22.813], [8.063, 7.277, 20.349], [8.803, 2.287, 15.99], [8.941, 6.766, 17.826], [0.814, 9.498, 21.046], [9.599, 5.847, 22.809], [9.596, 8.569, 22.622], [4.348, 6.17, 24.623], [5.793, 2.804, 20.615], [7.847, 9.983, 23.109], [6.098, 2.073, 24.194], [0.923, 4.26, 21.025], [2.586, 2.9, 20.567], [0.842, 1.946, 19.912], [6.64, 9.442, 18.761], [2.599, 2.074, 24.193], [4.112, 1.867, 21.158], [2.597, 5.85, 22.808], [9.049, 2.319, 18.503], [1.607, 9.943, 16.694], [6.255, 8.447, 20.35], [7.848, 0.924, 24.629], [9.6, 7.316, 24.203], [0.848, 8.611, 24.579], [6.1, 7.318, 24.205], [3.232, 6.972, 19.955], [7.844, 8.609, 24.58], [6.02, 4.188, 19.077], [3.589, 3.236, 18.765], [2.178, 5.665, 16.65], [3.061, 9.787, 16.237], [5.069, 3.312, 15.962], [6.941, 3.697, 14.332], [2.97, 9.745, 14.64], [9.566, 10.126, 18.945], [9.748, 2.096, 13.471], [8.19, 2.772, 17.277], [7.931, 4.261, 17.32], [0.292, 7.353, 19.438], [5.776, 5.966, 11.421], [6.949, 1.84, 17.402], [4.389, 7.052, 15.638], [1.302, 3.096, 16.052], [1.914, 4.187, 17.081], [2.638, 4.355, 14.004], [0.155, 3.94, 15.503], [10.29, 6.355, 18.381], [5.578, 4.205, 14.808], [4.474, 7.819, 13.241], [0.915, 1.995, 17.012], [8.09, 4.599, 20.798], [3.436, 5.994, 17.425]]}, "structure_after_r2SCAN": {"cell_angstrom": [10.5, 10.5, 30.0], "elements": "O Si O O O O Si O O O Si O O O Si O O Si O Si O Si O O O Si O Si Si O Si Si O O O O Si O O O O O Si O O O O O Si Si Si Si O O O O O O O O Si O O Si Si Si O O Si O Si O O Hf O Hf Hf Hf Hf O Hf O Hf Hf O O Hf O Hf O Hf O Hf O O Hf O O O Hf O Hf O O O O O O O O O O Hf O O O O O O O O O O O Hf Hf Hf O Hf O O Hf O O O O Hf O Hf O Hf O O O O P P O O O O O P O O O O Li P O Li O P P O O O O", "tags": "010100001001101001000101011101000010001111011110110101011011111010010011112211221221121212112222111112212221122121222111122212211112121112222121111111111111111111111111", "positions_angstrom": [[2.121, 7.28, 5.371], [6.149, 8.784, 10.047], [10.264, 1.556, 8.106], [2.301, 5.065, 15.178], [2.691, 8.242, 7.86], [8.355, 8.876, 6.926], [4.831, 10.38, 6.255], [0.05, 10.174, 6.145], [9.346, 5.144, 14.05], [6.27, 8.581, 8.494], [0.687, 0.964, 6.882], [2.161, 8.334, 12.428], [1.47, 2.75, 10.034], [10.127, 7.461, 5.742], [1.747, 7.014, 11.559], [0.096, 8.623, 8.158], [5.405, 4.219, 6.521], [5.753, 4.692, 10.115], [1.073, 3.748, 7.711], [0.381, 2.865, 8.865], [3.674, 9.359, 5.676], [9.742, 1.154, 12.0], [3.021, 3.514, 5.848], [6.822, 9.588, 12.876], [0.8, 4.905, 5.387], [4.585, 2.768, 12.176], [5.68, 1.6, 12.367], [3.49, 8.743, 13.274], [0.868, 6.426, 5.955], [4.773, 3.547, 10.768], [1.425, 3.586, 6.136], [3.498, 0.993, 8.477], [4.831, 1.484, 5.781], [4.603, 10.494, 7.847], [7.57, 8.354, 10.71], [6.742, 6.724, 6.764], [9.913, 8.779, 6.696], [4.023, 2.496, 8.079], [3.143, 0.787, 10.046], [0.961, 5.388, 17.332], [8.77, 7.5, 12.778], [8.882, 2.16, 11.009], [6.857, 8.356, 7.008], [4.857, 7.963, 10.59], [3.117, 6.112, 11.459], [9.704, 3.86, 9.339], [7.164, 3.953, 9.903], [1.055, 6.288, 7.574], [4.591, 6.788, 11.672], [8.644, 3.725, 10.53], [1.317, 7.613, 8.464], [9.467, 5.99, 12.691], [0.813, 2.128, 5.733], [0.527, 6.237, 12.256], [2.126, 0.716, 7.625], [4.208, 10.032, 12.628], [3.011, 2.311, 12.162], [6.137, 9.443, 6.012], [9.161, 10.133, 12.033], [1.354, 7.399, 10.045], [5.673, -0.001, 12.138], [0.811, 0.878, 11.592], [4.623, 3.612, 13.602], [5.452, 5.758, 7.134], [8.135, 8.872, 12.148], [3.242, 7.932, 6.343], [4.287, 6.706, 6.528], [5.884, -0.19, 10.535], [4.372, 2.923, 6.536], [5.309, 5.519, 8.741], [2.103, 1.624, 10.993], [8.843, 4.947, 11.577], [4.505, 8.392, 20.972], [7.63, -0.37, 19.152], [2.626, 2.272, 22.642], [4.376, 3.687, 23.128], [4.905, 1.425, 17.604], [9.758, 2.311, 20.44], [4.376, 8.934, 23.141], [6.13, 4.799, 22.847], [4.242, 4.51, 19.257], [9.624, 2.269, 22.646], [0.876, 3.684, 23.128], [7.612, 4.579, 19.081], [3.885, 7.956, 16.814], [2.625, -0.453, 22.845], [9.554, 7.683, 20.501], [4.374, 7.56, 24.613], [8.982, 3.256, 14.649], [7.872, 2.311, 24.6], [2.688, 7.799, 20.482], [1.934, 1.899, 14.843], [9.626, 1.018, 24.23], [2.625, 7.521, 22.658], [4.372, 2.315, 24.598], [0.877, 8.932, 23.141], [3.806, -0.015, 16.778], [7.843, 8.793, 20.981], [5.687, 0.44, 19.196], [0.808, -0.432, 18.383], [10.015, 3.93, 18.994], [7.878, 3.684, 23.131], [0.875, 5.119, 24.658], [5.871, 5.688, 19.284], [4.376, -0.124, 24.658], [6.123, 2.274, 22.644], [6.123, 7.522, 22.658], [2.37, 9.263, 19.179], [7.831, 0.989, 20.632], [0.876, -0.126, 24.66], [0.878, 2.313, 24.598], [5.572, 5.071, 15.425], [2.626, 6.266, 24.237], [4.308, 3.499, 21.018], [7.881, 5.118, 24.661], [9.626, -0.459, 22.85], [6.128, -0.453, 22.847], [8.075, 6.259, 20.31], [8.801, 1.438, 15.779], [8.971, 5.726, 17.792], [0.822, 8.468, 21.097], [9.627, 4.797, 22.843], [9.624, 7.518, 22.656], [4.376, 5.12, 24.657], [5.878, 1.858, 20.627], [7.874, 8.932, 23.143], [6.126, 1.022, 24.228], [0.94, 3.238, 21.061], [2.621, 1.879, 20.606], [0.82, 0.963, 19.956], [6.622, 8.456, 18.786], [2.627, 1.023, 24.227], [4.192, 0.894, 21.145], [2.624, 4.799, 22.842], [9.054, 1.264, 18.37], [1.629, 9.169, 16.7], [6.273, 7.446, 20.368], [7.876, -0.127, 24.663], [9.627, 6.265, 24.237], [0.876, 7.56, 24.613], [6.128, 6.268, 24.239], [3.166, 5.968, 19.987], [7.871, 7.559, 24.614], [5.989, 3.151, 18.943], [3.548, 2.388, 18.836], [2.256, 4.766, 16.621], [3.119, 9.135, 16.345], [5.067, 2.639, 15.92], [6.969, 3.251, 14.378], [3.117, 9.155, 14.77], [9.58, 9.117, 18.962], [9.699, 2.032, 13.345], [8.224, 1.759, 17.127], [7.965, 3.266, 17.244], [0.268, 6.329, 19.468], [5.78, 5.736, 11.379], [6.966, 0.853, 17.25], [4.609, 6.408, 16.204], [1.222, 2.256, 16.094], [2.174, 3.242, 16.959], [2.556, 3.469, 13.978], [0.066, 3.251, 15.879], [10.302, 5.33, 18.4], [5.599, 3.686, 14.91], [4.531, 7.473, 13.155], [0.924, 1.178, 17.106], [8.004, 3.54, 20.77], [3.483, 5.174, 17.419]]}, "run_times": ["melt and quench of 2 cells with the learned potential PET-MAD, 64 runs (168 atoms): 2,181 to 4,657 s each on 4 vCPUs (AMD EPYC, Intel Xeon).", "r²SCAN relaxation, 128 runs (168 atoms): 106 to 568 s each on 16 vCPUs (AMD EPYC, Intel Xeon).", "HSE06 single point, 4 runs (168 atoms): 390 to 736 s each on 16 vCPUs (AMD EPYC, Intel Xeon)."]}